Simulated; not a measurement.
{"formula": "CuC2N3", "space_group": "Cmcm", "property": "Seebeck coefficient against doping and temperature", "of": {"carriers": "holes"}, "method": {"name": "Boltzmann equation at a constant relaxation time, on r²SCAN's bands with spin–orbit coupling and without rVV10", "program": "The DFT code and BoltzTraP2 26.3.1", "known_error": "In our only tests with gaps over 1 eV in r²SCAN, on three oxides and TiCoSb, whose gaps reach 2.2 eV, it fell short of all 14 measured coefficients, typically by a third. Our checks add no k-points between the lines that a note describes, so a value can occasionally be off by several times what they show, above all where many bands cross near an edge, as in a supercell."}, "notes": ["Each mass is that of one parabolic band with as many holes and the same conductivity or Seebeck coefficient.", "The values without an axis are for grains of all orientations side by side.", "While one sign of carrier conducts, the coefficient depends on how the relaxation time changes with energy, and not on its length. The second set of values has scattering in proportion to the density of states, which in doped crystals missed measurements by more, nearly always falling short, and sometimes had the wrong sign.", "Doping only moves the Fermi level in the static crystal's bands, which is crude at 10²¹ per cm³. Phonon drag and polarons are left out, and whether the crystal can be so doped or so heated isn't calculated.", "The remaining notes are on the crystal's structure and ground state.", "The gap in r²SCAN+rVV10 is typically 20 to 30% too narrow, by our tests."], "caution": "Some of these results are doubtful; see the notes after them.", "structure": {"cell": {"a": 3.37, "b": 5.791, "c": 15.611}, "sites": [["Cu", "4a", 0, 0, 0], ["C", "8f", 0, 0.1842, 0.1767], ["N", "4c", 0, 0.2846, 0.25], ["N", "8f", 0, 0.1197, 0.1059]], "relaxed_in": "r²SCAN+rVV10", "starting_structure": "a calculated one from the Materials Cloud three-dimensional crystals database, as copied in the data set Massive Atomic Diversity"}, "values": {"net_doping_per_cm3": [1e+18, 1e+19, 1e+20, 1e+21], "seebeck_coefficient_microvolt_per_K": {"300 K": [726, 529, 334, 166], "600 K": [832, 634, 436, 244], "900 K": [873, 674, 476, 280]}, "seebeck_coefficient_with_scattering_by_density_of_states_microvolt_per_K": {"300 K": [627, 429, 237, 78], "600 K": [767, 568, 372, 194], "900 K": [841, 643, 445, 256]}, "seebeck_coefficient_by_axis_microvolt_per_K": {"a": {"300 K": [761, 563, 370, 206], "600 K": [861, 663, 465, 269], "900 K": [882, 684, 486, 286]}, "b": {"300 K": [884, 686, 486, 272], "600 K": [892, 694, 495, 291], "900 K": [899, 701, 502, 301]}, "c": {"300 K": [711, 513, 318, 146], "600 K": [814, 616, 418, 227], "900 K": [864, 666, 468, 272]}}, "conductivity_over_relaxation_time_1e18_per_ohm_m_s": {"300 K": [0.018, 0.18, 1.8, 15], "600 K": [0.013, 0.13, 1.3, 12], "900 K": [0.011, 0.11, 1.1, 11]}, "conductivity_over_relaxation_time_by_axis_1e18_per_ohm_m_s": {"a": {"300 K": [0.0076, 0.076, 0.76, 7.1], "600 K": [0.0071, 0.071, 0.71, 7.0], "900 K": [0.0066, 0.066, 0.66, 6.6]}, "b": {"300 K": [0.0028, 0.029, 0.3, 4.0], "600 K": [0.0046, 0.046, 0.46, 4.9], "900 K": [0.0048, 0.048, 0.48, 4.8]}, "c": {"300 K": [0.045, 0.45, 4.4, 35], "600 K": [0.027, 0.27, 2.7, 24], "900 K": [0.021, 0.21, 2.1, 20]}}, "fermi_level_below_the_valence_band_top_eV": {"300 K": [-0.15, -0.09, -0.02, 0.05], "600 K": [-0.37, -0.25, -0.13, 0.0], "900 K": [-0.61, -0.43, -0.25, -0.07]}, "conductivity_mass_in_electron_masses": {"300 K": [1.5, 1.5, 1.6, 1.8], "600 K": [2.2, 2.2, 2.2, 2.3], "900 K": [2.6, 2.6, 2.6, 2.7]}, "seebeck_mass_in_electron_masses": {"300 K": [6.1, 6.1, 6.2, 7.1], "600 K": [6.9, 6.9, 6.9, 7.0], "900 K": [6.3, 6.3, 6.3, 6.2]}, "highest_power_factor_over_relaxation_time_1e10_W_per_m_K2_s": {"300 K": 42, "600 K": 72, "900 K": 83}, "doping_at_that_power_factor_per_cm3": {"300 K": 1e+21, "600 K": 1e+21, "900 K": 1e+21}, "seebeck_coefficient_at_that_power_factor_microvolt_per_K": {"300 K": 166, "600 K": 244, "900 K": 280}, "gap_of_these_bands_eV": 2.3}, "ground_state": {"method": "r²SCAN+rVV10", "program": "dft", "energy_above_hull_meV_per_atom": 346, "magnetic_order": "none"}, "notes_on_the_results": {"notes": ["The bands have a gap of 2.30 eV, against a gap of 2.32 eV without spin–orbit coupling.", "The sums count the calculated bands' states within 1.2 eV of the band edges, with BoltzTraP2's limit on the Fermi function's argument (fd._FD_XMAX) set to 60. For the second set, our script finds the mean squared velocity at each energy in bins of 0.005 meV, on up to eight randomly shifted k-meshes.", "BoltzTraP2 interpolated the bands from 1,998 k-points that symmetry leaves distinct, and misses further points near the edges by about 1 meV. The crystal's lattice planes lie up to 15.6 Å apart, so each k-point near a band edge was put on a line of 16 across the zone, at right angles to those planes. As a check, the sums were repeated with lines of half as many, and with a Fourier series that is smoother from one line to the next, each time with other random shifts. That changes the given tables of Seebeck coefficients and conductivities by 2% or less, with a coefficient's size taken as at least 86 μV/K and at most 500.", "The highest power factor is sought among the dopings of 10¹⁷ to 10²¹ per cm³ that give the coefficient the carriers' own sign, and leave the Fermi level within 0.5 eV of the gap. At 300, 600 and 900 K it is still rising at one of those limits."]}, "run_times": {"this_property": ["r²SCAN single point, 2 runs (12 atoms): 7 s (288 k-points) and 9 s (60 k-points) on 4 vCPUs.", "r²SCAN single point with band energies, 2 runs (12 atoms, 60 k-points): 5 s (bands at 12 k-points) and 13 s (bands at 106 k-points) on 4 vCPUs (Intel Xeon 6975P-C).", "r²SCAN+SOC single point with band energies, 9 runs (12 atoms, 60 k-points): from 16 s (bands at 68 k-points) to 57 s (bands at 248 k-points) on 16 vCPUs, summing to 4.2 min.", "BoltzTraP2, band interpolation and Boltzmann transport, 3 runs (12 atoms, 10 bands): from 38 s (1,050 irreducible k-points) to 2.6 min (1,998 irreducible k-points) on 4 vCPUs (AMD EPYC), summing to 4.7 min.", "Together these used 89 vCPU-minutes."]}}